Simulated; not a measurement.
{"formula": "Ba2CoSbO6", "space_group": "C2/m", "property": "refractive index and optical absorption", "method": {"name": "r²SCAN+U by independent particles, moved to HSE06's gap, without excitons, local fields, phonons or spin–orbit coupling", "program": "dft", "known_error": "We have no test on magnets, and in our tests on 54 other crystals with direct gaps over 1.2 eV, it missed the refractive index measured below the gap by 3% on average."}, "notes": ["Those differ slightly, which adds to the error of any difference between the runs, and can by itself fail a check.", "In a magnet one shift for all transitions is crude, and those within an ion's own shell, which colour many such crystals, are missing. If p, d or f levels of Sb form a band edge, spin–orbit coupling mixes them, which can brighten a weak or forbidden transition, though not one that parity forbids.", "The onsets share the error of HSE06's gap. In our tests on 44 magnetic insulators of 3d metals, HSE06 missed the measured gap, mostly an edge of absorption, by 0.7 eV on average, and was usually too wide.", "The remaining notes are on the crystal's structure and ground state.", "In our tests on oxides, the gap in r²SCAN with a U missed measured ones by 0.5 eV on average, and was about as often too wide as too narrow.", "r²SCAN+U can choose the wrong magnetic order, or give one to a crystal that really has none."], "values": {"refractive_index_at_long_wavelengths": 2.07, "electronic_permittivity": 4.29, "refractive_index_at_589_nm": 2.16, "refractive_index_at_589_nm_by_polarisation": {"along b": 2.08, "at 32° from c": 2.12, "at 52° from a": 2.28}, "birefringence_at_long_wavelengths": 0.138, "birefringence_at_589_nm": 0.198, "abbe_number": null, "onset_of_direct_absorption_at_1_per_μm_eV": 2.75, "onset_above_band_gap_eV": 0.12, "onset_of_direct_absorption_at_10_per_μm_eV": 3.29, "direct_absorption_at_589_nm_per_μm": 0, "efficiency_of_an_ideal_solar_cell_0.5_μm_thick_by_direct_absorption_percent": 7.5}, "structure": {"cell": {"a": 9.926, "b": 5.833, "c": 10.168, "beta": 110.03}, "sites": [["Ba", "4i", 0.1295, 0, 0.396], ["Ba", "4i", 0.2921, 0, 0.8597], ["Co", "2a", 0, 0, 0], ["Co", "2d", 0, 0.5, 0.5], ["Sb", "4i", 0.4038, 0, 0.2288], ["O", "4i", 0.1916, 0, 0.1287], ["O", "4i", 0.3956, 0, 0.6302], ["O", "8j", 0.0584, 0.2552, 0.8845], ["O", "8j", 0.1207, 0.278, 0.6285]], "relaxed_in": "r²SCAN+U (U = 2.3 eV on Co)", "starting_structure": "a guess, made by putting other elements into another crystal's structure, and relaxing or resizing it with learned potentials"}, "ground_state": {"method": "r²SCAN+U", "program": "dft", "energy_above_hull_meV_per_atom": 0, "magnetic_order": "antiferromagnetic"}, "notes_on_the_results": {"notes": ["Every transition is moved up by 1.27 eV, which makes the least direct gap 2.63 eV, as in HSE06. That is also its band gap.", "The transition across r²SCAN+U's least direct gap is forbidden or nearly so: its Kane energy 2|p|²/m is under 0.01 eV. The first transition at that point whose mean Kane energy is 1 eV or more lies 2.69 eV higher.", "The polarisations' onsets lie close together: their spread, from where one reaches 1 per μm to where all do, is 0.05 eV.", "The mean index rises by 0.0969 from 656 to 486 nm, for an Abbe number of 11.9, which doesn't count, since the crystal absorbs at or near those wavelengths.", "The mean indices, the absorption, its onsets and the efficiency are from n and k averaged over the three principal polarisations, whose permittivities are the eigenvalues of the complex tensor. The electronic permittivity is the mean of those eigenvalues in the static limit, and so needn't be the mean index squared.", "Sunlight (AM1.5G) offers 4.7 mA/cm² above the band gap of 2.63 eV, of which a film 500 nm thick on a mirror, with no reflection at its front, absorbs 3.5. With only the radiative loss of a perfect absorber with that gap, a film's efficiency would be 7.5%.", "The remaining notes are on the crystal's structure and ground state.", "In r²SCAN+U, a start with 1 of a cell's 2 Co atoms switched from high to low spin, beside the 1 that is at low spin in the ground state too, relaxes to about 500 meV per switched Co above the ground state.", "In r²SCAN+U, the closest state found with a higher spin on some of its Co lies 727 meV per such Co above the ground state. The balance between spin states depends strongly on the U, so the real crystal may be in another.", "Its competing phases had fewer starts in their searches, so one with Co may have a lower state too, which would raise the energy above the hull."]}, "run_times": {"this_property": ["HSE06 single point with band energies (40 atoms, 18 k-points, bands at 8 k-points, spin-polarised): 2.6 min on 32 vCPUs (Intel Xeon).", "PBEsol+U single point (40 atoms, 9 k-points, spin-polarised): 45 s on 4 vCPUs (Intel Xeon).", "PBEsol+U single point (40 atoms, 9 k-points, spin-polarised): 79 s on 16 vCPUs (Intel Xeon).", "PBEsol+U search for the lowest filling of the orbitals (40 atoms, 9 k-points, spin-polarised, light settings): 10 min on 4 vCPUs (Intel Xeon).", "HSE06 single point with band energies (40 atoms, 18 k-points, bands at 8 k-points, spin-polarised): 42 min on 32 vCPUs (Intel Xeon).", "r²SCAN+U single point with independent-particle optics, 2 runs (40 atoms, 80 k-points, spin-polarised): 5.6 min (1 k-point for the optics, 111 empty bands) and 1.8 h (179 empty bands, k·p interpolation between the k-points) on 16 vCPUs (Intel Xeon).", "Together these used 56 vCPU-hours."]}}